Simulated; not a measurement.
{"formula": "C12H10F3N3O", "space_group": "P-1", "property": "orbital make-up of the electronic states", "method": {"name": "r²SCAN+rVV10, with Löwdin's projections of the states", "program": "our DFT code", "known_error": "In our tests on 61 crystals, our DFT code and VASP agreed within 0.05 eV on a centre and 1 point on a share nine times in ten, but another choice of orbitals often changes a share by 10 to 60% of itself, and typically moves a centre by 0.1 eV, or by 0.3 for an early metal's d and 0.7 for a metal's p."}, "notes": ["Our DFT code projects the states on free atoms' orbitals, made orthogonal by Löwdin's method, and our own script averages over energy, so counts and shares are approximate.", "A shell's centre is the mean energy of the middle 80% of its filled states, over all its element's atoms, and its marks are the means around their 10% and 90% points. Its count includes its share of the bonds, so a formally empty shell has one too.", "What a shell has below the lowest energy that is counted, as in the 2s bands of N, O and F, is left out, so its count can be short.", "Energies are from the valence-band top, and states are counted down to −12 eV. A shell may have gaps between its marks, so its centre is a mean and needn't be a level. Weight in a distant band can pull a mark far out, and the centre too.", "The shares of the highest filled and the lowest empty state are means over any states that are degenerate with them. Those within 0.3 eV can differ, since a flatter band nearby can outweigh that state.", "The rest of the states lies in shells that aren't named, such as most elements' outer s, or in no orbital, as between the atoms.", "The remaining notes are on the crystal's structure and ground state.", "In a crystal of molecules, the gap in r²SCAN+rVV10 was typically 35 to 45% narrower than by G₀W₀ in our tests."], "values": {"filled_shells": {"C 2p": {"electrons_per_atom": 2.6, "centre_eV": -4.98, "lower_mark_eV": -9.3, "upper_mark_eV": -1.1}, "H 1s": {"electrons_per_atom": 0.7, "centre_eV": -5.54, "lower_mark_eV": -9.7, "upper_mark_eV": -2.4}, "O 2p": {"electrons_per_atom": 4.7, "centre_eV": -2.78, "lower_mark_eV": -6.3, "upper_mark_eV": -0.3}, "N 2p": {"electrons_per_atom": 3.5, "centre_eV": -4.01, "lower_mark_eV": -9.3, "upper_mark_eV": -0.4}, "F 2p": {"electrons_per_atom": 5.2, "centre_eV": -5.98, "lower_mark_eV": -9.7, "upper_mark_eV": -4.0}}, "shares_within_0.3_eV_of_the_valence_band_top_percent": {"C 2p": 49, "N 2p": 27, "O 2p": 18, "H 1s": 3, "F 2p": 1, "the rest": 3}, "shares_within_0.3_eV_of_the_conduction_band_bottom_percent": {"C 2p": 76, "O 2p": 9, "N 2p": 8, "H 1s": 2, "the rest": 5}, "shares_of_the_highest_filled_state_percent": {"N 2p": 44, "O 2p": 27, "C 2p": 19, "H 1s": 4, "F 2p": 1, "the rest": 5}, "shares_of_the_lowest_empty_state_percent": {"C 2p": 72, "O 2p": 11, "N 2p": 8, "H 1s": 3, "the rest": 5}}, "structure": {"cell": {"a": 6.674, "b": 8.368, "c": 11.253, "alpha": 110.96, "beta": 90.88, "gamma": 103.49}, "sites": [["C", "2i", 0.0106, 0.1964, 0.1338], ["C", "2i", 0.1999, 0.8998, 0.8649], ["C", "2i", 0.2254, 0.3529, 0.4591], ["C", "2i", 0.2358, 0.3261, 0.5737], ["C", "2i", 0.2457, 0.679, 0.1027], ["C", "2i", 0.248, 0.5224, 0.4583], ["C", "2i", 0.2633, 0.8309, 0.2283], ["C", "2i", 0.2709, 0.4736, 0.6863], ["C", "2i", 0.2835, 0.67, 0.5718], ["C", "2i", 0.2957, 0.4848, 0.8194], ["C", "2i", 0.2966, 0.6437, 0.6861], ["C", "2i", 0.3443, 0.7757, 0.8212], ["H", "2i", 0.0892, 0.6497, 0.0567], ["H", "2i", 0.2012, 0.2417, 0.3691], ["H", "2i", 0.2013, 0.9768, 0.8041], ["H", "2i", 0.2188, 0.1953, 0.5762], ["H", "2i", 0.2384, 0.5388, 0.3674], ["H", "2i", 0.2571, 0.995, 0.9619], ["H", "2i", 0.2639, 0.5639, 0.1222], ["H", "2i", 0.3028, 0.8011, 0.5695], ["H", "2i", 0.5025, 0.8598, 0.8374], ["H", "2i", 0.4696, 0.3029, 0.9622], ["O", "2i", 0.2882, 0.3664, 0.8608], ["N", "2i", 0.1768, 0.2734, 0.1305], ["N", "2i", 0.3299, 0.661, 0.8938], ["N", "2i", 0.3988, 0.7337, 0.0239], ["F", "2i", 0.1467, 0.7816, 0.3116], ["F", "2i", 0.2002, 0.9656, 0.2134], ["F", "2i", 0.4595, 0.8999, 0.286]], "relaxed_in": "r²SCAN+rVV10", "starting_structure": "a measured one from the Crystallography Open Database"}, "ground_state": {"method": "r²SCAN+rVV10", "program": "our DFT code", "energy_above_hull_meV_per_atom": 321, "magnetic_order": "none"}, "notes_on_the_results": {"notes": ["The remaining notes are on the crystal's structure and ground state.", "Its volume ends 6% smaller than in the measured structure from which it began. The calculation leaves out thermal and zero-point expansion."]}, "run_times": {"this_property": ["Our DFT code, r²SCAN+rVV10 single point with density of states (58 atoms, 48 k-points, 432-point k-mesh for the density of states): 3.9 min on 16 vCPUs (AMD EPYC)."]}}